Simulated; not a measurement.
{"formula": "Y3InAl", "space_group": "Cmcm", "property": "magnetic moments under pressure", "method": {"name": "r²SCAN, from cells of slightly less and more volume with the shape and atoms relaxed, at 0 K", "program": "dft", "known_error": "In our tests of r²SCAN on three strongly magnetic metals, the net moment's fall with pressure was within 12% of the measured one in two of them, but three times too small in YFe₂, and in 29 crystals whose d ln m/d ln V was 1 or more, another meta-GGA found no magnetic order in half, and typically differed by a factor of two in the rest."}, "caution": "The crystal's structure or ground state is in some doubt; see the notes after the results.", "structure": {"cell": {"a": 4.926, "b": 22.077, "c": 4.926}, "sites": [["Y", "4c", 0, 0.0626, 0.25], ["Y", "4c", 0, 0.25, 0.25], ["Y", "4c", 0, 0.4373, 0.25], ["In", "4c", 0, 0.6556, 0.25], ["Al", "4c", 0, 0.8444, 0.25]], "relaxed_in": "r²SCAN", "starting_structure": "a calculated one from the Alexandria database"}, "values": {"log_moment_slope_with_log_volume": null, "hydrostatic_bulk_modulus_GPa": 56.8}, "ground_state": {"method": "r²SCAN", "program": "dft", "energy_above_hull_meV_per_atom": 99, "magnetic_order": "ferromagnetic", "kind_of_order_is_decided_in_this_method": false}, "notes_on_the_results": {"notes": ["With 2% less and more volume (steps of 0.02 in ln V), and the shape and atoms relaxed, in the same magnetic order, the pressure changes by +1.18 and −1.09 GPa, which is a bulk modulus of 56.8 GPa. Each 1% of volume changes a by 0.43%, b by 0.14% and c by 0.43%.", "The moments are too weak for a slope, at 0.045 μB per atom. From the squeezed cell to the stretched one, the integral of the spin density's size is 0.046, 0.045 and 0.045 μB per atom.", "The remaining notes are on the crystal's structure and ground state.", "Started from a learned potential's guess instead, DFT relaxes the crystal into another form, with space group Cmcm and 26.80 Å³ per atom, which is 14 meV per atom lower, and which the energy above the hull doesn't count.", "The magnetic order is undecided, since the lowest states are too close to rank with confidence. DFT often gives a metal weak moments that the real one lacks, so this one's may not be real."]}, "run_times": {"this_property": ["r²SCAN relaxation in a fixed cell, 6 runs (10 atoms, 360 k-points, spin-polarised): from 25 s (1 step) to 58 s (3 steps) on 16 vCPUs, summing to 3.4 min."]}}